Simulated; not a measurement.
{"formula": "Na5WO4N", "space_group": "Cmc2_1", "property": "piezoelectric response", "method": {"name": "r²SCAN, from the Berry phases and stresses of strained cells, the Born charges and the vibrations at Γ, at 0 K", "program": "dft", "known_error": "In our tests of r²SCAN on three crystals like wurtzite, d₃₃ was 2 to 20% from the measured one, and a soft crystal's coefficients, or those whose electrons' and atoms' parts largely cancel, can be much further off."}, "notes": ["The coefficients are the independent ones of one domain, in Voigt's notation, with x along a and y in the plane of a and b. e is for a held strain, and d for a free crystal. Both change sign in the inverted crystal.", "The values leave out spin–orbit coupling.", "The remaining notes are on the crystal's structure and ground state.", "In a wide-gap oxide of Ti, V, Nb, Ta, Mo or W, the gap in r²SCAN is typically 0 to 15% below the measured edge of absorption, by our tests."], "structure": {"cell": {"a": 9.808, "b": 5.758, "c": 10.557}, "sites": [["Na", "4a", 0, 0.0878, 0], ["Na", "8b", 0.1848, 0.1511, 0.2308], ["Na", "8b", 0.1919, 0.4816, 0.4799], ["W", "4a", 0, 0.2906, 0.7156], ["O", "8b", 0.1354, 0.2221, 0.8459], ["O", "8b", 0.1366, 0.1691, 0.6012], ["N", "4a", 0, 0.4057, 0.1859]], "relaxed_in": "r²SCAN", "starting_structure": "a calculated one from the Materials Project"}, "values": {"largest_longitudinal_e_C_per_m2": 0.26, "largest_longitudinal_d_pC_per_N": 2.7, "largest_shear_d_pC_per_N": 4.6, "size_of_hydrostatic_d_pC_per_N": 0.2, "largest_longitudinal_g_mV_m_per_N": 27.9, "largest_thickness_coupling_k2_percent": 0.6, "largest_shear_thickness_coupling_k2_percent": 1.0, "largest_clamped_film_e31f_C_per_m2": 0.28, "largest_harvesting_figure_GPa": 0.82, "e_C_per_m2": {"e15": 0.11, "e24": -0.11, "e31": 0.23, "e32": 0.04, "e33": -0.26}, "d_pC_per_N": {"d15": 3.8, "d24": -2.8, "d31": 2.1, "d32": 0.4, "d33": -2.7}, "elastic_constants_GPa": {"C11": 130, "C12": 47.1, "C13": 23.2, "C22": 104, "C23": 40.1, "C33": 122, "C44": 38.9, "C55": 28.1, "C66": 46.1}}, "ground_state": {"method": "r²SCAN", "program": "dft", "energy_above_hull_meV_per_atom": 0, "magnetic_order": "none"}, "notes_on_the_results": {"notes": ["The longitudinal e is largest in size along c, at −0.26 C/m². Of that, −0.12 comes from the electrons with the atoms held, and −0.14 from the atoms' shifts, to which the vibration at 398 cm⁻¹ (73% O and 22% Na, by kinetic energy) gives −0.17.", "A plate's most nearly longitudinal thickness vibration has a coupling k² of up to 0.6%, with the plate's normal along c. Along it, the static permittivity with the cell held is 10.8, and the stiffness against stretching is 122 GPa. A shear thickness vibration's k² is up to 1.0%, with the normal along (x, y, z) = (0.54, 0.00, 0.84). Its motion is along (x, y, z) = (0.90, 0.00, −0.44), with an e of 0.21 C/m² in size and a stiffness at zero field of 46.5 GPa. The static permittivity along that normal is 10.4.", "In a film that its substrate holds in the plane, the transverse coefficient e₃₁,f, which is the charge on its faces for a stretch in the plane, is up to 0.28 C/m² in size, with the film's normal along c. With that normal, e₃₁,f is +0.28 C/m² for a stretch along (x, y, z) = (1.00, 0.00, 0.00), against +0.12 for one across that. Of the +0.28, 0.00 comes from the electrons with the atoms held, and +0.28 from the atoms' shifts, to which the vibration at 398 cm⁻¹ (73% O and 22% Na, by kinetic energy) gives +0.23. The harvesting figure e₃₁,f²/ε is up to 0.82 GPa, with the normal along c, where the film's relative permittivity is 10.9.", "In size, the largest longitudinal d is 2.7 pC/N, along c. The largest voltage coefficient g of a plate with electrodes on its faces, which is d over the free crystal's permittivity, both along its normal, is 27.9 mV m/N, along c. The largest shear coefficient of any cut is 4.6 pC/N in size, with the field along (x, y, z) = (0.51, 0.00, 0.86), and the shear in a plane that contains the field. The hydrostatic coefficient, which is the polarisation that an equal pressure on all sides gives, is 0.2 pC/N in size. For a field along the polar axis, in whichever sense gives the larger result, the least of the three principal strain coefficients is −2.1 pC/N."]}, "run_times": {"this_property": ["r²SCAN DFPT Γ-point phonons, permittivity and Born charges with their ground state (22 atoms, 32 k-points, further k-points of its own for the field's response): 43 s on 16 vCPUs (AMD EPYC).", "r²SCAN single point with Berry-phase polarisation, 7 runs (22 atoms, 75 k-points): 28 to 38 s each on 4 vCPUs (AMD EPYC), summing to 4.1 min.", "Together these used 28 vCPU-minutes."]}}